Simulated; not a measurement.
{"formula": "MnRh5S", "space_group": "P4/mmm", "property": "electric field gradients and quadrupole couplings", "method": {"name": "r²SCAN", "program": "dft", "known_error": "In our tests on 74 crystals, none a known magnet or with a U, 83 quadrupole couplings lay typically 10% from the measured ones, but small ones can be far off, and in four salts with nearly degenerate d orbitals Fe's Mössbauer splittings were mostly 1.6 to 3 times too large."}, "notes": ["The gradients are for atoms at rest. Vzz is the tensor's principal value of largest size. A coupling is the size of eQVzz/h, for the isotope's tabulated quadrupole moment Q (Stone, IAEA, INDC(NDS)-0833, 2021). A site's number counts its element's sites in the structure's order.", "The gradients are those of the magnetic state, whose order, uneven filling of the orbitals or slight distortion can give a site a gradient or an asymmetry that the structure's symmetry forbids. Where it makes a site's atoms differ, the largest is given. An NQR line leaves out the hyperfine field of that order, which would split it.", "The remaining notes are on the crystal's structure and ground state.", "r²SCAN can give a metal moments that are too large, or that the real one lacks, and can choose the wrong order."], "caution": "Some of these results are doubtful; see the notes after them.", "values": {"sites": {"Mn": {"Vzz_1e21_V_per_m2": -0.72, "asymmetry": 0.0, "Vzz_axis": "along c", "isotope": "55Mn", "quadrupole_coupling_size_MHz": 5.75, "highest_NQR_line_MHz": 1.72}, "Rh1": {"Vzz_1e21_V_per_m2": -4.91, "asymmetry": 0.0}, "Rh2": {"Vzz_1e21_V_per_m2": -3.0, "asymmetry": 0.97}, "S": {"Vzz_1e21_V_per_m2": 2.43, "asymmetry": 0.0, "isotope": "33S", "quadrupole_coupling_size_MHz": 4.07, "highest_NQR_line_MHz": 2.04}}}, "structure": {"cell": {"a": 3.854, "c": 6.579}, "sites": [["Mn", "1a", 0, 0, 0], ["Rh", "1c", 0.5, 0.5, 0], ["Rh", "4i", 0, 0.5, 0.2906], ["S", "1d", 0.5, 0.5, 0.5]], "relaxed_in": "r²SCAN", "starting_structure": "a calculated one from the Alexandria database"}, "ground_state": {"method": "r²SCAN", "program": "dft", "energy_above_hull_meV_per_atom": 79, "magnetic_order": "ferromagnetic"}, "notes_on_the_results": {"notes": ["By Löwdin's projections, Mn's d orbitals hold 5.48 electrons, and dxy + dx²−y² − (dxz + dyz)/2 − dz² is −0.03, with z along the axis of Vzz. These counts move charge from anions to cations, so they compare only between sites with like neighbours, and to about 0.03 electron. A positive imbalance makes Vzz more positive, but uneven p orbitals, which aren't counted, often outweigh it.", "At Rh1, Rh2 and S, a coarser mesh of k-points may change the gradient by up to a quarter, or by 0.04 × 10²¹ V/m² where it is small.", "Where the asymmetry is near 1, Vzz's sign and axis say little."]}, "run_times": {"this_property": ["r²SCAN single point with electric field gradients, 2 runs (7 atoms, spin-polarised): 44 s (1,960 k-points) and 63 s (4,046 k-points) on 16 vCPUs (AMD EPYC).", "r²SCAN single point (7 atoms, 1,024 k-points, spin-polarised): 49 s on 4 vCPUs (AMD EPYC).", "Together these used 32 vCPU-minutes."]}}